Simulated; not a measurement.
{"formula": "LiNp2Cl11", "space_group": "Ibam", "property": "orbital make-up of the electronic states", "method": {"name": "r²SCAN+rVV10, with Löwdin's projections of the states", "program": "our DFT code", "known_error": "In our tests on 61 crystals, our DFT code and VASP agreed within 0.05 eV on a centre and 1 point on a share nine times in ten, but another choice of orbitals often changes a share by 10 to 60% of itself, and typically moves a centre by 0.1 eV, or by 0.3 for an early metal's d and 0.7 for a metal's p."}, "notes": ["Our DFT code projects the states on free atoms' orbitals, made orthogonal by Löwdin's method, and our own script averages over energy, so counts and shares are approximate.", "A shell's centre is the mean energy of the middle 80% of its filled states, over all its element's atoms, and its marks are the means around their 10% and 90% points. Its count includes its share of the bonds, so a formally empty shell has one too.", "Energies are from the valence-band top, and states are counted down to −12 eV, or −17 for Np 6d and Cl 3p. A shell may have gaps between its marks, so its centre is a mean and needn't be a level. Weight in a distant band can pull a mark far out, and the centre too.", "In reality the 5f states of Np are much changed by spin–orbit coupling and by correlation, which are left out, so their figures are only a rough guide.", "The shares of the highest filled and the lowest empty state are means over any states that are degenerate with them. Those within 0.3 eV can differ, since a flatter band nearby can outweigh that state.", "The rest of the states lies in shells that aren't named, such as most elements' outer s, or in no orbital, as between the atoms. Most metals' empty p shells aren't projected on, so their neighbours' counts and shares take in part of that weight.", "The d shell of Np is wide enough to take in part of the neighbours' states, so its weight in the filled states can be too high.", "The remaining notes are on the crystal's structure and ground state.", "A partly filled 5f shell has several states in r²SCAN, and a calculation can end in one that is up to 0.1 eV per atom above the lowest, with another gap and another ranking of the magnetic orders.", "The ground state's moments on neptunium are the spins alone, without the orbital moments that spin–orbit coupling brings. The real moments on neptunium, and their order, may be quite different, or they may vanish.", "r²SCAN puts the filled 5f levels of neptunium too high and the empty ones too low, so the real gap may be much wider than r²SCAN's, as it was by 1.5 to 2 eV in our tests of three dioxides.", "With spin–orbit coupling a gap in r²SCAN+rVV10 is usually too narrow, so it needn't be nearer the real one than the gap without.", "r²SCAN+rVV10 can choose the wrong magnetic order, or give one to a crystal that really has none."], "structure": {"cell": {"a": 10.441, "b": 13.564, "c": 12.993}, "sites": [["Li", "4a", 0, 0, 0.25], ["Np", "8j", 0.2355, 0.4205, 0], ["Cl", "4d", 0.5, 0, 0], ["Cl", "8j", 0.0597, 0.8311, 0], ["Cl", "16k", 0.1551, 0.3142, 0.1398], ["Cl", "16k", 0.1801, 0.043, 0.1312]], "relaxed_in": "r²SCAN+rVV10", "starting_structure": "a calculated one from the Alexandria database"}, "values": {"filled_shells": {"Np 6d": {"electrons_per_atom": 2.4, "centre_eV": null, "lower_mark_eV": null, "upper_mark_eV": -2.0}, "Np 5f": {"electrons_per_atom": 3.8, "centre_eV": -1.23, "lower_mark_eV": -2.3, "upper_mark_eV": -0.1}, "Cl 3p": {"electrons_per_atom": 5.2, "centre_eV": -2.02, "lower_mark_eV": -3.3, "upper_mark_eV": -0.9}}, "shares_within_0.3_eV_of_the_valence_band_top_percent": {"Np 5f": 64, "Cl 3p": 34, "Np 6d": 1, "the rest": 1}, "shares_within_0.3_eV_of_the_conduction_band_bottom_percent": {"Np 5f": 76, "Cl 3p": 22, "the rest": 2}, "shares_of_the_highest_filled_state_percent": {"Np 5f": 61, "Cl 3p": 37, "Np 6d": 1, "the rest": 1}, "shares_of_the_lowest_empty_state_percent": {"Np 5f": 73, "Cl 3p": 24, "Np 6d": 1, "the rest": 2}}, "ground_state": {"method": "r²SCAN+rVV10", "program": "our DFT code", "energy_above_hull_meV_per_atom": 100, "magnetic_order": "antiferromagnetic"}, "notes_on_the_results": {"notes": ["Part of Np 6d lies far down, among the s bands, which pull its lower mark down to −14.5 eV, and can pull its centre too, which comes out at −5.12 eV, so neither is given as a value."]}, "run_times": {"this_property": ["Our DFT code, r²SCAN+rVV10 single point with density of states (28 atoms, 3×3×3 k-mesh, 7×7×7 k-mesh for the density of states, spin-polarised): 14 min on 16 vCPUs (Intel Xeon)."]}}